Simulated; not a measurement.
{"series": "Exchange of hydroxide, oxide or water for C₂H₄O₂, to give M(IV) with 1 × acetate, at a net charge of −1", "what_changes": "the element M", "about": "These values are gathered from the members' own records, and the series may have further members that aren't given here. A pair of members is compared in the methods that have both. The methods disagree on it if two put it in opposite orders, each by more than any stated margin, and it's otherwise too close to tell if one is within that margin. Signs are counted likewise. A percentage is null where the mean size is within the margin. Agreement between methods doesn't show that they're right.", "quantities": [{"quantity": "log₁₀ K of exchange, with 12 outer waters", "methods_and_checks": ["Single points in def2-TZVPD and SMD water, with any CCSD(T) in a local approximation (DLPNO) and near its basis limit, on B3LYP-D4's structures and vibrations of the lowest forms that a learned potential proposed, at 25 °C. Any CCSD(T) has ωB97M-V's outer waters. All methods share their arrangements, which scatter by about 6 kJ/mol a solute, so small differences between members may be chance. We found too few measured constants of this sort to check it. As a rough guide, this is the check of our binding constants. Against 553 binding constants that were measured, or follow from measured constants, ωB97M-V's values with 12 outer waters were 2.5 powers of ten off on average (50% of their mean size), with a mean error of +1.8."], "members": [{"member": "Si", "note": "[SiO(OH)₃]⁻ + C₂H₄O₂ ⇌ [Si(C₂H₃O₂)(OH)₄]⁻.", "ωB97M-V": -1.5, "PBE0-D3(BJ)": -3.9, "r²SCAN-D4": -3.6, "CCSD(T)": -1.8}, {"member": "Ge", "note": "[Ge(OH)₅]⁻ + C₂H₄O₂ ⇌ [Ge(C₂H₃O₂)(OH)₄]⁻ + H₂O.", "ωB97M-V": 4.1, "PBE0-D3(BJ)": 3.8, "r²SCAN-D4": 3.3, "CCSD(T)": 4.8}], "agreement": {"margin": 0.5, "all methods": {"on_each_member's_sign": {"agree": 2, "disagree": 0}, "on_each_pair's_order": {"agree": 1, "disagree": 0}}, "PBE0-D3(BJ) against ωB97M-V": {"on_each_member's_sign": {"agree": 2, "disagree": 0}, "on_each_pair's_order": {"agree": 1, "disagree": 0}, "mean_difference": -1.35, "mean_absolute_difference_as_percent_of_the_mean_size": 48.2, "mean_absolute_difference_in_changes_between_members_as_percent_of_their_mean_size": 37.5}, "r²SCAN-D4 against ωB97M-V": {"on_each_member's_sign": {"agree": 2, "disagree": 0}, "on_each_pair's_order": {"agree": 1, "disagree": 0}, "mean_difference": -1.45, "mean_absolute_difference_as_percent_of_the_mean_size": 51.8, "mean_absolute_difference_in_changes_between_members_as_percent_of_their_mean_size": 23.2}, "CCSD(T) against ωB97M-V": {"on_each_member's_sign": {"agree": 2, "disagree": 0}, "on_each_pair's_order": {"agree": 1, "disagree": 0}, "mean_difference": 0.2, "mean_absolute_difference_as_percent_of_the_mean_size": 17.9, "mean_absolute_difference_in_changes_between_members_as_percent_of_their_mean_size": 17.9}}}, {"quantity": "log₁₀ K of exchange, with no outer waters", "methods_and_checks": ["Single points in def2-TZVPD and SMD water, with any CCSD(T) in a local approximation (DLPNO) and near its basis limit, on B3LYP-D4's structures and vibrations of the lowest forms that a learned potential proposed, at 25 °C. Each species' form was chosen by ωB97M-V, allowing for outer waters, and so needn't be its lowest without them, or in another method. We found too few measured constants of this sort to check it. As a rough guide, this is the check of our binding constants. Against 553 binding constants that were measured, or follow from measured constants, ωB97M-V's values with no outer waters were 9.3 powers of ten off on average (185% of their mean size), with a mean error of +9.3."], "members": [{"member": "Si", "note": "[SiO(OH)₃]⁻ + C₂H₄O₂ ⇌ [Si(C₂H₃O₂)(OH)₄]⁻.", "ωB97M-V": 1.0, "PBE0-D3(BJ)": 0.9, "r²SCAN-D4": 1.6, "LC-ωPBE-D3(BJ)": 0.8, "CCSD(T)": 0.7}, {"member": "Ge", "note": "[Ge(OH)₅]⁻ + C₂H₄O₂ ⇌ [Ge(C₂H₃O₂)(OH)₄]⁻ + H₂O.", "ωB97M-V": 4.7, "PBE0-D3(BJ)": 5.4, "r²SCAN-D4": 5.1, "LC-ωPBE-D3(BJ)": 5.0, "CCSD(T)": 5.5}], "agreement": {"margin": 0.5, "all methods": {"on_each_member's_sign": {"agree": 2, "disagree": 0}, "on_each_pair's_order": {"agree": 1, "disagree": 0}}, "PBE0-D3(BJ) against ωB97M-V": {"on_each_member's_sign": {"agree": 2, "disagree": 0}, "on_each_pair's_order": {"agree": 1, "disagree": 0}, "mean_difference": 0.3, "mean_absolute_difference_as_percent_of_the_mean_size": 14.0, "mean_absolute_difference_in_changes_between_members_as_percent_of_their_mean_size": 21.6}, "r²SCAN-D4 against ωB97M-V": {"on_each_member's_sign": {"agree": 2, "disagree": 0}, "on_each_pair's_order": {"agree": 1, "disagree": 0}, "mean_difference": 0.5, "mean_absolute_difference_as_percent_of_the_mean_size": 17.5, "mean_absolute_difference_in_changes_between_members_as_percent_of_their_mean_size": 5.4}, "LC-ωPBE-D3(BJ) against ωB97M-V": {"on_each_member's_sign": {"agree": 2, "disagree": 0}, "on_each_pair's_order": {"agree": 1, "disagree": 0}, "mean_difference": 0.05, "mean_absolute_difference_as_percent_of_the_mean_size": 8.8, "mean_absolute_difference_in_changes_between_members_as_percent_of_their_mean_size": 13.5}, "CCSD(T) against ωB97M-V": {"on_each_member's_sign": {"agree": 2, "disagree": 0}, "on_each_pair's_order": {"agree": 1, "disagree": 0}, "mean_difference": 0.25, "mean_absolute_difference_as_percent_of_the_mean_size": 19.3, "mean_absolute_difference_in_changes_between_members_as_percent_of_their_mean_size": 29.7}}}, {"quantity": "the product's shortest bond from the centre to that ligand, in Å", "methods_and_checks": ["B3LYP-D4 in C-PCM water, with no outer waters. Each species' form was chosen by ωB97M-V, allowing for outer waters, and so needn't be its lowest without them, or in another method."], "members": [{"member": "Si", "note": "In [Si(C₂H₃O₂)(OH)₄]⁻.", "B3LYP-D4": 1.935}, {"member": "Ge", "note": "In [Ge(C₂H₃O₂)(OH)₄]⁻.", "B3LYP-D4": 2.149}]}]}